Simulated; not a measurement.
{"formula": "BiSc2IrO8", "space_group": "Cmmm", "property": "phonon spectrum", "method": {"name": "harmonic phonons by finite displacements in r²SCAN", "program": "The DFT code for the forces and phonopy 4.13 for the interpolation, with our own scripts for the force constants and sums", "known_error": "In our tests of r²SCAN on magnetic insulators, mostly with a U, the highest optical frequency at Γ, without any longitudinal shift, was typically 1% from the measured one and at worst 35% (17 crystals), and the entropy, which lacks the spins' part, up to 22% too low (4)."}, "notes": ["The force constants are from frozen waves at 6 distinct wavevectors, on a superlattice that is at least 9 Å across.", "The LO–TO splitting is from Born charges and ε∞ found by perturbation theory with PBEsol+U, on the crystal as relaxed in PBEsol+U, with a U of 2.5 eV on Ir, so the longitudinal modes and the highest frequency are less sure than the rest.", "On a superlattice under 10 Å across the displacements may be off by 5% or more, since it has few of the long waves on which they rest.", "The sums over the modes are given whether or not the crystal survives to each temperature, and leave out anharmonicity, thermal expansion and the spins' part.", "An instability between the calculated wavevectors could be missed, as could a weak one to a uniform strain.", "The Debye temperature is that of a Debye spectrum with the same mean frequency, and can lie far from the usual one, which rests on the sound waves.", "The dispersion's lines are in the reciprocal axes of the conventional cell, and run from Γ up to the wave that doubles the primitive cell. A point with * is interpolated, which is least sure for the lowest branches, and can make a real mode imaginary. At ζ = 0 the longitudinal modes have their shift for that direction. On a superlattice under 10 Å across, a low mode with * can be off by half or more, as one was in our test of HfVGe.", "Wavevectors q are in the reciprocal axes of the conventional cell.", "The vibrations are calculated without spin–orbit coupling, which can shift them with such heavy atoms.", "The remaining notes are on the crystal's structure and ground state.", "The magnetic orders were compared without spin–orbit coupling, which is strong on Ir, and can change which is lowest.", "r²SCAN can choose the wrong magnetic order, or give one to a crystal that really has none."], "caution": "The crystal's structure or ground state is in some doubt; see the notes after the results.", "values": {"has_imaginary_modes": false, "highest_frequency_cm-1": 759, "optical_frequencies_at_gamma_cm-1": [109, 113, 154, 156, 173, 212, 222, 243, 248, 251, 258, 271, 304, 326, 349, 359, 372, 389, 406, 435, 448, 461, 462, 501, 503, 545, 550, 592, 599, 606, 628, 666, 759], "frequencies_at_zone_boundary_cm-1": {"q = (1, 0, 1/2)": [56, 92, 114, 114, 171, 179, 191, 194, 195, 199, 220, 233, 269, 282, 287, 308, 316, 328, 344, 359, 418, 419, 430, 444, 455, 473, 484, 492, 527, 530, 586, 603, 627, 691, 702, 710], "q = (1, 0, 0)": [58, 65, 80, 108, 129, 156, 165, 180, 212, 222, 240, 249, 251, 252, 261, 278, 317, 354, 373, 391, 394, 415, 450, 451, 458, 461, 473, 494, 500, 551, 602, 606, 622, 673, 706, 743], "q = (0, 0, 1/2)": [66, 86, 92, 95, 167, 170, 179, 179, 191, 209, 230, 255, 258, 261, 286, 290, 324, 334, 341, 362, 403, 427, 428, 464, 485, 493, 506, 526, 530, 578, 581, 599, 604, 622, 701, 741], "q = (1/2, 1/2, 0)": [81, 97, 129, 134, 149, 152, 152, 165, 194, 195, 239, 255, 258, 276, 286, 288, 314, 361, 369, 375, 396, 410, 428, 451, 453, 475, 478, 525, 547, 592, 596, 612, 632, 636, 728, 747], "q = (1/2, 1/2, 1/2)": [91, 124, 125, 140, 140, 156, 186, 189, 203, 232, 233, 254, 264, 265, 277, 303, 306, 306, 342, 350, 407, 419, 420, 460, 475, 485, 490, 490, 506, 581, 593, 610, 629, 680, 701, 715]}, "dispersion_cm-1": {"(ζ, 0, 0)": {"ζ = 0": [0, 0, 0, 109, 113, 156, 161, 173, 212, 222, 243, 248, 258, 271, 304, 314, 326, 357, 359, 372, 389, 406, 435, 448, 461, 462, 501, 545, 549, 592, 599, 606, 628, 666, 685, 759], "ζ = 1/2*": [62, 73, 105, 136, 144, 149, 159, 172, 192, 231, 248, 250, 259, 282, 283, 293, 319, 361, 368, 377, 397, 403, 428, 455, 464, 466, 467, 525, 548, 594, 598, 602, 604, 672, 732, 743], "ζ = 1": [58, 65, 80, 108, 129, 156, 165, 180, 212, 222, 240, 249, 251, 252, 261, 278, 317, 354, 373, 391, 394, 415, 450, 451, 458, 461, 473, 494, 500, 551, 602, 606, 622, 673, 706, 743]}, "(0, ζ, 0)": {"ζ = 0": [0, 0, 0, 113, 117, 154, 156, 173, 218, 222, 243, 248, 251, 258, 304, 318, 349, 359, 361, 372, 389, 406, 435, 448, 462, 462, 501, 503, 545, 550, 599, 606, 628, 666, 692, 759], "ζ = 1/2*": [30, 66, 100, 140, 143, 154, 156, 170, 186, 200, 224, 255, 260, 269, 277, 287, 329, 352, 366, 388, 392, 412, 442, 443, 449, 472, 495, 501, 525, 551, 599, 626, 632, 641, 701, 755], "ζ = 1": [58, 65, 80, 108, 129, 156, 165, 180, 212, 222, 240, 249, 251, 252, 261, 278, 317, 354, 373, 391, 394, 415, 450, 451, 458, 461, 473, 494, 500, 551, 602, 606, 622, 673, 706, 743]}, "(0, 0, ζ)": {"ζ = 0": [0, 0, 0, 109, 113, 154, 157, 173, 212, 222, 243, 251, 258, 261, 271, 304, 326, 349, 359, 372, 406, 435, 448, 455, 461, 501, 503, 512, 550, 561, 592, 599, 606, 628, 669, 759], "ζ = 1/4*": [41, 48, 95, 103, 128, 131, 191, 193, 199, 218, 238, 239, 242, 268, 275, 320, 325, 337, 345, 368, 404, 431, 434, 460, 477, 496, 509, 511, 543, 572, 583, 601, 605, 625, 684, 752], "ζ = 1/2": [66, 86, 92, 95, 167, 170, 179, 179, 191, 209, 230, 255, 258, 261, 286, 290, 324, 334, 341, 362, 403, 427, 428, 464, 485, 493, 506, 526, 530, 578, 581, 599, 604, 622, 701, 741]}}, "density_of_states": {"bin_width_cm-1": 40, "percent_of_modes": [0, 3, 6, 7, 8, 7, 10, 6, 6, 4, 8, 8, 7, 3, 4, 6, 2, 3, 3]}, "mean_frequency_cm-1": 364, "mean_frequency_by_element_cm-1": {"Bi": 148, "Sc": 265, "Ir": 208, "O": 435}, "debye_temperature_of_the_mean_frequency_K": 698, "widest_gap_cm-1": 0, "zero_point_energy_meV_per_atom": 67.6, "vibrational_free_energy_meV_per_atom": {"50 K": 67, "100 K": 66, "200 K": 58, "298 K": 43, "600 K": -40, "1000 K": -205}, "vibrational_entropy_J_per_K_mol_atoms": {"50 K": 1.0, "100 K": 4.1, "200 K": 11.6, "298 K": 18.4, "600 K": 33.3, "1000 K": 45.5}, "isochoric_heat_capacity_J_per_K_mol_atoms": {"50 K": 2.4, "100 K": 7.1, "200 K": 14.8, "298 K": 19.0, "600 K": 23.1, "1000 K": 24.2}, "isochoric_specific_heat_at_298_K_J_per_g_K": 0.367, "mean_on_site_force_constant_N_per_m": {"Bi": 392, "Sc": 213, "Ir": 714, "O": 205}, "rms_displacement_along_one_axis_at_298_K_Å": {"Bi": 0.061, "Sc": 0.067, "Ir": 0.051, "O": 0.08}, "rms_displacement_along_one_axis_at_0_K_Å": {"Bi": 0.027, "Sc": 0.041, "Ir": 0.025, "O": 0.055}, "rms_displacement_by_axis_at_298_K_Å": {"Bi": {"a": 0.059, "b": 0.072, "c": 0.05}, "Sc": {"a": 0.074, "b": 0.068, "c": 0.06}, "Ir": {"a": 0.056, "b": 0.051, "c": 0.045}, "O": {"a": 0.083, "b": 0.086, "c": 0.069}}}, "structure": {"cell": {"a": 6.674, "b": 6.835, "c": 6.43}, "sites": [["Bi", "2a", 0, 0, 0], ["Sc", "4l", 0, 0.5, 0.2544], ["Ir", "2d", 0, 0, 0.5], ["O", "4g", 0.3119, 0, 0], ["O", "4h", 0.2873, 0, 0.5], ["O", "8n", 0, 0.1889, 0.2697]], "relaxed_in": "r²SCAN", "starting_structure": "a calculated one from the Alexandria database"}, "ground_state": {"method": "r²SCAN", "program": "dft", "energy_above_hull_meV_per_atom": 0, "magnetic_order": "antiferromagnetic"}, "notes_on_the_results": {"notes": ["The optical frequencies at Γ are without the shift of the longitudinal modes, which takes none above the highest.", "The zone's boundary is listed only where a wave doubles the cell. The softest mode there has 85% of its kinetic energy on Bi, and moves the atoms mostly along b. Bi moves furthest.", "The spectrum has no gap wider than 6 cm⁻¹.", "The forces are those of its calculated antiferromagnetic order at 0 K.", "The remaining notes are on the crystal's structure and ground state.", "Without a U, the gap in r²SCAN of a compound with moments on an open d shell can be several times too narrow."]}, "run_times": {"this_property": ["r²SCAN single point, 55 runs (spin-polarised): from 22 s (24 atoms, 6×6×6 k-mesh) to 2.3 min (48 atoms, 108 k-points) on 16 vCPUs, summing to 69 min.", "PBEsol+U single point, 4 runs (24 atoms, spin-polarised): from 9 s (16 k-points, light settings) to 16 s (32 k-points) on 4 vCPUs (AMD EPYC), summing to 49 s.", "PBEsol+U single point (24 atoms, 128 k-points, spin-polarised): 12 s on 16 vCPUs (AMD EPYC).", "PBEsol+U search for the lowest filling of the orbitals, 2 runs (24 atoms, 16 k-points, spin-polarised, light settings): 11 to 15 s each on 4 vCPUs (AMD EPYC).", "PBEsol+U relaxation (24 atoms, 72 k-points, spin-polarised, 6 steps): 16 s on 16 vCPUs (AMD EPYC).", "PBEsol+U single point with band energies, 3 runs (24 atoms, 128 k-points, spin-polarised): from 13 s (bands at 15 k-points) to 26 s (bands at 96 k-points) on 16 vCPUs (AMD EPYC), summing to 56 s.", "PBEsol+U DFPT permittivity and Born charges with their ground state (24 atoms, 128 k-points, further k-points of its own for the field's response, spin-polarised): 64 s on 16 vCPUs (AMD EPYC).", "phonopy, phonon spectrum and thermal properties from given force constants (12 atoms): 3 s on 4 vCPUs (AMD EPYC).", "phonopy, phonon density of states from given force constants (12 atoms): 2 s on 4 vCPUs (AMD EPYC).", "phonopy, phonon dispersion from given force constants (12 atoms): 2 s on 4 vCPUs (AMD EPYC).", "Together these used 19 vCPU-hours."]}}